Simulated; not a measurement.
{"formula": "Ni2TiAl", "space_group": "Fm-3m", "property": "relaxed structure and ground state", "method": {"name": "rVV10", "program": "VASP 6.6.1", "in_general": "The crystal is relaxed with density functional theory in VASP, a plane-wave PAW code, using rVV10, a nonlocal van der Waals functional, with spin. DFT starts from a learned potential's guess (PET-MAD or PET-OMat) where that lies near the starting structure, and from the starting structure too where the guess goes far. A few collinear magnetic orders are tried wherever a moment survives, and the relaxation keeps the starting symmetry unless such an order lowers it. All this is at 0 K, for perfectly ordered crystals, without zero-point energy, spin–orbit coupling or a Hubbard U. VASP gives the energies, forces and stresses, and our own optimiser moves the atoms and the cell, with the stress corrected for the finite cutoff."}, "structure": {"cell": {"a": 5.915}, "sites": [["Ni", "8c", 0.25, 0.25, 0.25], ["Ti", "4a", 0, 0, 0], ["Al", "4b", 0.5, 0.5, 0.5]], "relaxed_in": "rVV10", "starting_structure": "a calculated one from the Materials Project", "before_relaxation": {"space_group": "Fm-3m", "cell": {"a": 5.845}, "sites": [["Ni", "8c", 0.25, 0.25, 0.25], ["Ti", "4a", 0, 0, 0], ["Al", "4b", 0.5, 0.5, 0.5]]}}, "values": {"volume_Å3_per_atom": 12.93, "density_g_per_cm3": 6.17, "formation_energy_eV_per_atom": -0.62, "band_gap_eV": 0.0, "magnetic_order": "none"}, "notes_on_the_results": {"notes": ["Relaxed Ni₂TiAl: space group Fm-3m, 4 atoms in the primitive cell, 12.93 Å³ per atom, 6.17 g/cm³", "Neighbours: Ni has 4 Ti at 2.56 Å, 4 Al at 2.56 Å and 6 Ni at 2.96 Å. Ti has 8 Ni at 2.56 Å and 6 Al at 2.96 Å. Al has 8 Ni at 2.56 Å and 6 Ti at 2.96 Å.", "Formation energy: −0.620 eV per atom, from ferromagnetic fcc Ni (space group Fm-3m), hcp Ti (space group P6_3/mmc) and fcc Al (space group Fm-3m).", "Magnetism: no moments. No lower state came from starting with parallel or opposed spins.", "Band gap (rVV10): none, so it is a metal. The density of states at the Fermi level, averaged over about 0.1 eV, is 0.91 per eV per atom."]}, "run_times": {"this_calculation": ["VASP, rVV10 single point, 16 runs (light settings): from 21 s (4 atoms, 432 k-points) to 3.0 min (8 atoms, 256 k-points, spin-polarised) on 16 vCPUs, summing to 19 min.", "The learned potential PET-OMat, finite-difference Hessian to precondition DFT's relaxation, 2 runs (4 atoms): 9 s each on 4 vCPUs (Intel Xeon).", "VASP, rVV10 relaxation, 2 runs (4 atoms, 3 steps): 94 s (7×7×7 k-mesh) and 2.4 min (13×13×13 k-mesh) on 16 vCPUs (AMD EPYC).", "VASP, rVV10 single point with band energies (4 atoms, 1,024 k-points, bands at 83 k-points): 39 s on 16 vCPUs (Intel Xeon).", "Together these used 6.4 vCPU-hours."]}}